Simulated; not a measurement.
{"conductor": "W (bcc)", "boundary": "Σ5 (310)[001] symmetric tilt boundary", "disorientation_deg": 36.9, "guest": "Si", "series": ["The resistance that guests add to the Σ5 (310)[001] symmetric tilt boundary of W (bcc)", "The resistance that Si adds to conductors' grain boundaries"], "method": "Landauer transmission at zero bias between two semi-infinite perfect crystals, from plane-wave PAW DFT in our DFT code, in r²SCAN, PBEsol, LAK (the meta-GGA of Lebeda, Aschebrock and Kümmel) and PBEsol+SOC (with spin–orbit coupling), all on one structure. The junction's potential comes from a slab of 50 atoms, with about 15 Å or more of each crystal, k-points that span 38 Å or more, a Gaussian smearing of 0.1 eV and no search for lower electronic states. Each crystal's potential comes from a bulk run of its own. The plane waves fade out smoothly around 330 eV in r²SCAN, 330 eV in PBEsol, 570 eV in LAK and 330 eV in PBEsol+SOC. The conductance per area, G, is averaged over the electrons' energies at 300 K, with the atoms at rest, and is summed over 2,251 inequivalent k-points in r²SCAN, which the program refined. With G₁ and G₂ the perfect crystals' ballistic conductances, the specific resistance is 1/G − (1/G₁ + 1/G₂)/2, a formula that takes the arriving electrons' directions to be randomised. 1 fΩ m² is 10⁻¹⁵ Ω m². Those sizes and methods are of the cell with 6.3 guests per nm². The clean boundary has the same cutoffs, in its own repeat.", "structure_found_by": "The clean boundary is flat, ordered and at 0 K. 2,115 trials on interatomic potentials, ranked by the learned potential PET-MAD, proposed its forms. r²SCAN relaxed the best in a periodic bicrystal, whose boundaries are about 13 Å apart, and this is the lowest that ended soundly, or the simplest that ties with it. It was then set between two perfect crystals at r²SCAN's lattice, which were held at the offset of that bicrystal's grains, and r²SCAN relaxed the 19 Å between them again, in a slab with about 7 Å or more of each. At 1.26 guests per nm², a learned potential proposed the guest's sites, r²SCAN relaxed 6 of them, and the lowest sound one was taken. Each denser cell starts from that site in a smaller repeat, with no new search, so it needn't be the lowest form at its coverage, and whether it would form wasn't calculated. Every cell was relaxed as a bicrystal with guests at one of its two boundaries, whose grains could part and slide, and then between perfect crystals as the clean one was. The guests are an ordered array, and not a random one. The dilute guest had no moment over 0.1 μB, so no cell has spin.", "tests": "On 15 ordered grain boundaries in 11 conductors, 25 Å of each crystal in the slab changed the resistance by at most 0.5%. Relaxing a region about 10 Å thicker around each of those boundaries changed its resistance by at most 2%. As a second code, SIESTA with TBtrans repeated 200 of our smaller ordered boundaries in PBEsol, on the same structures and by the same formula. Of those, 95 had a guest, and 183 were drawn at random. It gave no result on 2 more. Our DFT code's whole resistance differed from SIESTA's by a median 1.3%, and by at most 20%. In seven null tests, in which the guest was the host's own atom in a shaken supercell, the resistance came within 1.5% of the clean boundary's, and our margin for a real change is twice that. Without the refined run, what the guests add in the main method moved by a median 0.2% of the clean boundary's resistance, and by at most 3%, in 51 cells of 19 cases. A null test at copper's coherent twin was then 3.6% off, so without that run the margin is 7% at a boundary that reflects under a tenth.", "lab_check": "We found no usable measurement of what a known amount of an impurity adds to a boundary's resistance. On elemental metals' clean boundaries this method missed its lab check, as in earlier studies, since real polycrystals resisted up to several times as much.", "the_dilute_site": {"about": "In r²SCAN, PBEsol and RPBE, on r²SCAN's structures, scaled to each method's lattice, at a fixed length and at 0 K. A negative energy favours the boundary over the guest's lowest site in the bulk. In 20 tests, twice the area moved such an energy by about 0.04 eV on average (3 to 6% of the mean size), and by 0.2 eV at most. The lab check above isn't of these energies.", "sort": "an added atom", "distance_from_the_boundary's_plane_A": 0.0, "segregation_energy_eV": {"r²SCAN": -1.14, "PBEsol": -0.95, "RPBE": -1.05}}, "by_coverage": [{"guests_per_nm2": 1.26, "guests'_spacing_along_their_rows_and_between_those_A": [9.4, 8.5], "doubts": ["Some of these results are doubtful; see the notes after them."], "results": {"r²SCAN": {"specific_resistance_fOhm_m2": 1.14, "conductance_per_fOhm_m2": 0.4376, "perfect_crystal's_ballistic_conductance_per_fOhm_m2": 0.87, "percent_of_channels_reflected": 49.7, "program's_estimate_of_the_k_sum's_error_in_the_conductance_percent": 0.7}, "PBEsol": {"specific_resistance_fOhm_m2": 1.03, "conductance_per_fOhm_m2": 0.4799, "perfect_crystal's_ballistic_conductance_per_fOhm_m2": 0.952, "percent_of_channels_reflected": 49.6, "program's_estimate_of_the_k_sum's_error_in_the_conductance_percent": 0.7}, "LAK": {"specific_resistance_fOhm_m2": 1.33, "conductance_per_fOhm_m2": 0.3787, "perfect_crystal's_ballistic_conductance_per_fOhm_m2": 0.765, "percent_of_channels_reflected": 50.5, "program's_estimate_of_the_k_sum's_error_in_the_conductance_percent": 0.8}, "PBEsol+SOC": {"specific_resistance_fOhm_m2": 1.25, "conductance_per_fOhm_m2": 0.4018, "perfect_crystal's_ballistic_conductance_per_fOhm_m2": 0.806, "percent_of_channels_reflected": 50.2, "program's_estimate_of_the_k_sum's_error_in_the_conductance_percent": 0.8}}, "clean_boundary's_specific_resistance_fOhm_m2": {"r²SCAN": 1.13, "PBEsol": 1.03, "LAK": 1.28, "PBEsol+SOC": 1.24}, "added_resistance_fOhm_m2": {"r²SCAN": 0.0, "PBEsol": 0.01, "LAK": 0.05, "PBEsol+SOC": 0.01}, "added_as_percent_of_the_clean": {"r²SCAN": 0, "PBEsol": 1, "LAK": 4, "PBEsol+SOC": 1}, "agreement": "The change is within our margin of 3% in some of the methods.", "in_r²SCAN": {"guest's_neighbours_within_1.25_times_its_shortest_bonds_A": {"W": [2.39, 2.39, 2.47, 2.47, 2.5, 2.5, 2.51, 2.51]}, "widening_over_the_clean_boundary_A": 0.11, "grains'_slide_from_the_start_A": 0.15, "largest_change_in_a_distance_under_3.5_A_from_the_start_A": 0.03, "guest's_Bader_charge_e": -0.69}, "notes_on_the_results": {"doubts": ["In r²SCAN and PBEsol and LAK and PBEsol+SOC this cell or the clean one lacks the second, refined self-consistent run, so their difference is less sure."]}}, {"guests_per_nm2": 3.15, "guests'_spacing_along_their_rows_and_between_those_A": [5.3, 6.0], "doubts": ["Some of these results are doubtful; see the notes after them."], "results": {"r²SCAN": {"specific_resistance_fOhm_m2": 1.03, "conductance_per_fOhm_m2": 0.458, "perfect_crystal's_ballistic_conductance_per_fOhm_m2": 0.87, "percent_of_channels_reflected": 47.4, "program's_estimate_of_the_k_sum's_error_in_the_conductance_percent": 0.6}, "PBEsol": {"specific_resistance_fOhm_m2": 0.954, "conductance_per_fOhm_m2": 0.499, "perfect_crystal's_ballistic_conductance_per_fOhm_m2": 0.952, "percent_of_channels_reflected": 47.6, "program's_estimate_of_the_k_sum's_error_in_the_conductance_percent": 0.6}, "LAK": {"specific_resistance_fOhm_m2": 1.15, "conductance_per_fOhm_m2": 0.407, "perfect_crystal's_ballistic_conductance_per_fOhm_m2": 0.766, "percent_of_channels_reflected": 46.9, "program's_estimate_of_the_k_sum's_error_in_the_conductance_percent": 0.6}, "PBEsol+SOC": {"specific_resistance_fOhm_m2": 1.19, "conductance_per_fOhm_m2": 0.4112, "perfect_crystal's_ballistic_conductance_per_fOhm_m2": 0.807, "percent_of_channels_reflected": 49.0, "program's_estimate_of_the_k_sum's_error_in_the_conductance_percent": 0.7}}, "clean_boundary's_specific_resistance_fOhm_m2": {"r²SCAN": 1.13, "PBEsol": 1.03, "LAK": 1.28, "PBEsol+SOC": 1.24}, "added_resistance_fOhm_m2": {"r²SCAN": -0.1, "PBEsol": -0.07, "LAK": -0.13, "PBEsol+SOC": -0.05}, "added_as_percent_of_the_clean": {"r²SCAN": -9, "PBEsol": -7, "LAK": -10, "PBEsol+SOC": -4}, "agreement": "All 4 methods with a value have it lower the resistance, by 4% to 10%.", "in_r²SCAN": {"guest's_neighbours_within_1.25_times_its_shortest_bonds_A": {"W": [2.45, 2.45, 2.45, 2.45, 2.49, 2.49, 2.52, 2.53]}, "widening_over_the_clean_boundary_A": 0.28, "grains'_slide_from_the_start_A": 0.62, "largest_change_in_a_distance_under_3.5_A_from_the_start_A": 0.26, "guest's_Bader_charge_e": -0.78}, "notes_on_the_results": {"doubts": ["From its start at the searched site the grains slid by 0.6 Å, and neighbours' distances changed by up to 0.3 Å. So the boundary has changed its form, and the added resistance includes that.", "The methods differ by more than twofold on what the guest adds, so its size is unsettled.", "In r²SCAN and PBEsol and LAK and PBEsol+SOC this cell or the clean one lacks the second, refined self-consistent run, so their difference is less sure."]}}, {"guests_per_nm2": 6.3, "guests'_spacing_along_their_rows_and_between_those_A": [3.2, 5.0], "doubts": ["Some of these results are doubtful; see the notes after them."], "results": {"r²SCAN": {"specific_resistance_fOhm_m2": 1.64, "conductance_per_fOhm_m2": 0.3584, "perfect_crystal's_ballistic_conductance_per_fOhm_m2": 0.87, "percent_of_channels_reflected": 58.8, "program's_estimate_of_the_k_sum's_error_in_the_conductance_percent": 0.6}, "PBEsol": {"specific_resistance_fOhm_m2": 1.46, "conductance_per_fOhm_m2": 0.3987, "perfect_crystal's_ballistic_conductance_per_fOhm_m2": 0.951, "percent_of_channels_reflected": 58.1, "program's_estimate_of_the_k_sum's_error_in_the_conductance_percent": 0.7}, "LAK": {"specific_resistance_fOhm_m2": 1.86, "conductance_per_fOhm_m2": 0.3156, "perfect_crystal's_ballistic_conductance_per_fOhm_m2": 0.766, "percent_of_channels_reflected": 58.8, "program's_estimate_of_the_k_sum's_error_in_the_conductance_percent": 0.6}, "PBEsol+SOC": {"specific_resistance_fOhm_m2": 1.65, "conductance_per_fOhm_m2": 0.3464, "perfect_crystal's_ballistic_conductance_per_fOhm_m2": 0.806, "percent_of_channels_reflected": 57.0, "program's_estimate_of_the_k_sum's_error_in_the_conductance_percent": 0.7}}, "clean_boundary's_specific_resistance_fOhm_m2": {"r²SCAN": 1.13, "PBEsol": 1.03, "LAK": 1.28, "PBEsol+SOC": 1.24}, "added_resistance_fOhm_m2": {"r²SCAN": 0.51, "PBEsol": 0.43, "LAK": 0.58, "PBEsol+SOC": 0.41}, "added_as_percent_of_the_clean": {"r²SCAN": 45, "PBEsol": 42, "LAK": 45, "PBEsol+SOC": 33}, "agreement": "All 4 methods with a value have it raise the resistance, by 33% to 45%.", "in_r²SCAN": {"guest's_neighbours_within_1.25_times_its_shortest_bonds_A": {"W": [2.47, 2.47, 2.47, 2.47, 2.57, 2.57, 2.58, 2.58, 2.98]}, "widening_over_the_clean_boundary_A": 0.5, "grains'_slide_from_the_start_A": 0.61, "largest_change_in_a_distance_under_3.5_A_from_the_start_A": 0.33, "guest's_Bader_charge_e": -0.58}, "notes_on_the_results": {"doubts": ["From its start at the searched site the grains slid by 0.6 Å, and neighbours' distances changed by up to 0.3 Å. So the boundary has changed its form, and the added resistance includes that.", "In r²SCAN and PBEsol and LAK and PBEsol+SOC this cell or the clean one lacks the second, refined self-consistent run, so their difference is less sure."]}}], "the_boundary": {"about": "In r²SCAN, for the clean boundary in the periodic bicrystal. A bond joins atoms within 3.83 Å. An atom is disturbed if its neighbours lie, as a root mean square, over a tenth of the shortest bond from their places in either grain.", "lattice_constants_A": [3.169, 3.169, 3.169], "energy_J_m2": 2.387, "excess_volume_A3_per_A2": 0.31, "repeat's_area_A2": 15.9, "the_boundary's_plane_is": "no mirror or glide plane", "disturbed_atoms_per_nm2": 31.5, "net_bonds_missing_per_nm2": 12.6, "shortest_distances_A": {"bicrystal": {"W–W": 2.57}, "bulk": {"W–W": 2.74}}}, "structure_at_6.3_guests_per_nm2": {"guest's_place_among_the_atoms_between_counted_from_0": 10, "repeat_in_the_plane_A": [[3.169, 0.0, 0.0], [1.5845, 5.0106, 0.0]], "lower_crystal": {"fills_the_heights_below_A": 3.667, "vectors_A": [[3.169, 0.0, 0.0], [-1.5845, 5.0106, 0.0], [-1.5845, 2.0042, 1.0021]], "atoms_A": [["W", 3.48, 3.508, 7.174]]}, "atoms_between_A": [["W", 3.48, 2.505, 4.165], ["W", 1.895, 4.507, 5.17], ["W", 1.895, 1.501, 6.17], ["W", 3.48, 3.504, 7.181], ["W", 0.311, 0.495, 8.172], ["W", 1.895, 2.488, 9.17], ["W", 3.48, 4.513, 10.171], ["W", 3.48, 1.456, 11.188], ["W", 1.895, 3.548, 12.093], ["W", 1.895, 0.364, 13.585], ["Si", 3.48, 2.393, 13.595], ["W", 1.895, 3.553, 15.093], ["W", 3.479, 1.46, 15.999], ["W", 3.479, 4.517, 17.015], ["W", 1.895, 2.492, 18.017], ["W", 0.31, 0.499, 19.014], ["W", 3.479, 3.508, 20.005], ["W", 1.895, 1.505, 21.017], ["W", 1.895, 4.511, 22.017], ["W", 3.479, 2.509, 23.021]], "upper_crystal": {"fills_the_heights_above_A": 23.52, "vectors_A": [[-3.169, 0.0, 0.0], [1.5845, -5.0106, 0.0], [1.5845, -2.0042, 1.0021]], "atoms_A": [["W", 3.479, 3.512, 20.012]]}}, "run_times": ["r²SCAN relaxation between two leads, in our DFT code, 2 runs (33 to 34 atoms): 33 to 84 s each on 16 vCPUs (AMD EPYC, AMD EPYC 9755).", "r²SCAN relaxation of a bicrystal and its third vector, in our DFT code, 2 runs (130 to 131 atoms): 15 to 16 s each on one H100.", "r²SCAN relaxation between two leads, in our DFT code (166 atoms): 607 s on 32 vCPUs (AMD EPYC 9755).", "r²SCAN transmission in our DFT code, 2 runs (99 to 246 atoms): 146 to 436 s each on one H100.", "PBEsol transmission in our DFT code, 2 runs (99 to 246 atoms): 154 to 485 s each on one H100.", "LAK transmission in our DFT code, 2 runs (99 to 246 atoms): 163 to 515 s each on one H100.", "PBEsol+SOC transmission in our DFT code, 4 runs (49 to 246 atoms): 228 to 3,119 s each on one H100.", "r²SCAN transmission in our DFT code, 2 runs (49 to 50 atoms): 1,616 to 1,776 s each on 16 vCPUs (AMD EPYC 9755).", "PBEsol transmission in our DFT code, 2 runs (49 to 50 atoms): 2,254 to 2,893 s each on 16 vCPUs (Intel Xeon).", "LAK transmission in our DFT code, 2 runs (49 to 50 atoms): 2,109 to 3,430 s each on 16 vCPUs (AMD EPYC 9755, Intel Xeon).", "r²SCAN relaxation of a bicrystal and its third vector, in our DFT code, 4 runs (26 to 53 atoms): 27 to 150 s each on 16 vCPUs (AMD EPYC 9755, Intel Xeon).", "r²SCAN relaxation between two leads, in our DFT code (67 atoms): 11 s on one H100."]}